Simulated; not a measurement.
{"formula": "Sr2AmVO6", "space_group": "Fm-3m", "property": "relaxed structure and formation energy", "method": {"name": "r²SCAN", "program": "dft", "known_error": "On compounds of Pa to Cm in our tests, with or without rVV10, it missed over 50 measured formation enthalpies by 0.07 to 0.08 eV per atom and 147 volumes by 2.2% on average."}, "notes": ["DFT took every step of the relaxation. No distortion of lower symmetry was looked for, except any that an order of spins or orbitals brings, so the crystal may be unstable against one.", "The values with spin–orbit coupling rest on a further run, with no atom moved and the spins started along c. All the others leave it out. With Pa to Cm we haven't tested the coupling's effect on the formation energy against measurement, and it can differ much between functionals and between programs.", "The hull is built from a list of measured and predicted phases of these elements, in the same method. Most of those were relaxed by a learned potential and then loosely by DFT, which in a few left the potential's cell as it was.", "In our tests the cohesive energies of 22 transition metals missed by 0.4 eV per atom on average, and a compound carries its elements' errors in proportion.", "In our tests the cohesive energies of Th to Cm missed by up to 1 eV per atom.", "The density takes Am's mass number as 243.", "The states at the Fermi level are averaged over about 0.1 eV.", "Our list of phases has no other structure of this formula, so none was compared.", "Nearly all the compounds of Am from which the hull is built are copies of like elements' compounds, so a missing competing phase is likelier than usual.", "A partly filled 5f shell has several states in r²SCAN, and a calculation can end in one that is up to 0.1 eV per atom above the lowest, with another gap and another ranking of the magnetic orders. In our tests against measurement, r²SCAN bound trivalent americium too weakly, by about 0.8 eV for each Am atom, and tetravalent by 0.4. So it can make americium divalent where it really isn't.", "The moments on americium are the spins alone, without the orbital moment. In trivalent americium, the usual kind, the orbital moment cancels the spin, so americium may really have no moment.", "Americium has no stable isotope, so this crystal is radioactive.", "Without a U, r²SCAN can turn an insulating oxide or halide with moments into a metal.", "r²SCAN can give a metal moments that are too large, or that the real one lacks, and can choose the wrong order."], "caution": "Some of these results are doubtful; see the notes after them.", "values": {"formation_energy_eV_per_atom": -2.958, "energy_above_hull_meV_per_atom": 175, "cohesive_energy_eV_per_atom": 5.72, "band_gap_eV": 0.0, "states_at_fermi_level_per_eV_per_atom": 0.22, "unenhanced_sommerfeld_coefficient_mJ_per_K2_per_mol_of_atoms": 0.52, "density_g_per_cm3": 6.82, "volume_Å3_per_atom": 13.77, "magnetic_order": "ferromagnetic", "kind_of_order_is_decided_in_this_method": true, "net_moment_μB_per_formula_unit": 6.0, "formation_energy_with_spin_orbit_eV_per_atom": -2.997, "band_gap_with_spin_orbit_eV": 0.0, "states_at_fermi_level_with_spin_orbit_per_eV_per_atom": 0.26, "dimensions_of_bonding": 3, "is_polar": false, "nearest_neighbours_Å": {"V–O": 1.9, "Am–O": 2.2, "Sr–O": 2.9}, "neighbours": {"Sr": "12 O at 2.90 Å [SrO₁₂ cuboctahedron]", "Am": "6 O at 2.20 Å [AmO₆ octahedron]", "V": "6 O at 1.90 Å [VO₆ octahedron]", "O": "1 V at 1.90 Å, 1 Am at 2.20 Å and 4 Sr at 2.90 Å"}, "shortest_distances_of_other_pairs_Å": {"Sr–Am": 3.55, "Sr–V": 3.55}, "lowest_mixture_of_other_formulas": [{"formula": "Sr3V2O8", "space_group": "R-3m", "share_of_atoms": 0.65, "formation_energy_eV_per_atom": -3.125, "structure_is_from": "the Materials Project"}, {"formula": "Am2O3", "space_group": "Ia-3", "share_of_atoms": 0.25, "formation_energy_eV_per_atom": -3.215}, {"formula": "SrO", "space_group": "Fm-3m", "share_of_atoms": 0.1, "formation_energy_eV_per_atom": -2.976, "structure_is_from": "the Materials Project"}], "energy_above_that_mixture_meV_per_atom": 175}, "structure": {"cell": {"a": 8.197}, "sites": [["Sr", "8c", 0.25, 0.25, 0.25], ["Am", "4a", 0, 0, 0], ["V", "4b", 0.5, 0.5, 0.5], ["O", "24e", 0.2687, 0, 0]], "relaxed_in": "r²SCAN", "before_relaxation": {"source": "a guess, made by putting other elements into another crystal's structure, with its cell estimated from like compounds, by learned potentials and a fit to DFT's volumes", "space_group": "Fm-3m", "cell": {"a": 8.23}, "sites": [["Sr", "8c", 0.25, 0.25, 0.25], ["Am", "4a", 0, 0, 0], ["V", "4b", 0.5, 0.5, 0.5], ["O", "24e", 0.2715, 0, 0]]}}, "notes_on_the_results": {"notes": ["Through its 12 O, Sr shares faces with 6 Sr, 4 Am and 4 V, and corners with 12 Sr. Through its 6 O, Am shares faces with 8 Sr, and corners with 6 V. Through its 6 O, V shares faces with 8 Sr, and corners with 6 Am.", "The formation energy is relative to fcc Sr (ferromagnetic in r²SCAN, unlike the real metal; the moments lower that metal by about 8 meV per Sr atom), distorted double hcp Am (antiferromagnetic in r²SCAN, unlike the real metal), bcc V and O₂ molecules.", "The relaxed crystal is itself among the listed phases, one built by analogy with a form of Sr₂EuVO₆.", "A distortion to a lower symmetry strains the crystal by up to 1.1% and shifts atoms by up to 0.01 Å, which is averaged out in the structure that is given. Before that averaging, Am has 6 O (2 at 2.17 and 4 at 2.22 Å).", "It has no gap, as the valence and conduction bands overlap, by at least 0.32 eV. r²SCAN puts the filled 5f levels of americium too high and the empty ones too low, which can close a gap, and then makes its magnetic order unreliable.", "With spin–orbit coupling it has no gap, as the valence and conduction bands, of both spins together, overlap by at least 0.38 eV. Without it there is none, as they overlap by at least 0.32 eV. The two overlaps come from different k-points, so a change in them needn't all be the coupling's."]}, "run_times": {"relaxation_and_ground_state": ["r²SCAN single point, 21 runs (spin-polarised): from 8 s (10 atoms, 5×5×5 k-mesh, light settings) to 32 s (10 atoms, 9×9×9 k-mesh) on 4 vCPUs, summing to 6.6 min.", "r²SCAN single point, 8 runs (spin-polarised): from 13 s (20 atoms, 96 k-points, light settings) to 3.8 min (40 atoms, 6×6×6 k-mesh) on 16 vCPUs (AMD EPYC), summing to 8.1 min.", "r²SCAN relaxation, 6 runs (spin-polarised): from 33 s (10 atoms, 7×7×7 k-mesh, 6 steps) to 6.0 min (40 atoms, 5×5×5 k-mesh, 7 steps) on 16 vCPUs (AMD EPYC), summing to 11 min.", "r²SCAN single point with band energies, 5 runs (10 atoms, 9×9×9 k-mesh, spin-polarised): from 22 s (bands at 14 k-points) to 47 s (bands at 484 k-points) on 16 vCPUs (AMD EPYC), summing to 2.4 min.", "r²SCAN single point with density of states (10 atoms, 5×5×5 k-mesh, 10×10×10 k-mesh for the density of states, spin-polarised): 12 s on 16 vCPUs (AMD EPYC).", "r²SCAN+SOC single point with density of states (10 atoms, 5×5×5 k-mesh, 10×10×10 k-mesh for the density of states): 79 s on 16 vCPUs (AMD EPYC).", "r²SCAN+SOC single point with band energies (10 atoms, 5×5×5 k-mesh, bands at 15 k-points): 51 s on 16 vCPUs (AMD EPYC).", "Together these used 6.9 vCPU-hours."]}}